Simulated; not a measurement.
{"formula": "NbRuGe", "space_group": "P-62m", "property": "plasma frequency and Fermi velocity", "method": {"name": "r²SCAN", "program": "The DFT code and BoltzTraP2 26.3.1", "known_error": "In our tests on 28 metals, its plasma frequencies missed the measured ones by 13% in the median and were mostly too high, most of all in the magnets Fe and FeSn, at 1.7 and 2.6 times the measured."}, "notes": ["BoltzTraP2 interpolated the bands from 126 irreducible k-points. The sums over the Fermi surface are at 300 K, without spin–orbit coupling. The plasma frequency is Drude's, unscreened. All electrons are taken to have one mean free path λ, which isn't calculated. Correlations that make electrons heavier are left out."], "values": {"plasma_frequency_eV": 2.79, "rms_fermi_velocity_1e5_m_per_s": 2.44, "resistivity_times_mean_free_path_1e-16_ohm_m2": 16.6, "lowest_plasma_frequency_eV": 1.98, "highest_plasma_frequency_eV": 3.95, "resistivity_times_mean_free_path_along_best_axis_1e-16_ohm_m2": 8.76, "resistivity_times_mean_free_path_along_worst_axis_1e-16_ohm_m2": 29.9}, "structure": {"cell": {"a": 6.475, "c": 3.818}, "sites": [["Nb", "3f", 0.421, 0, 0], ["Ru", "3g", 0.754, 0, 0.5], ["Ge", "1a", 0, 0, 0], ["Ge", "2d", "1/3", "2/3", 0.5]], "relaxed_in": "r²SCAN", "starting_structure": "a calculated one from the Alexandria database"}, "ground_state": {"method": "r²SCAN", "program": "dft", "energy_above_hull_meV_per_atom": 24, "magnetic_order": "none"}, "notes_on_the_results": {"notes": ["The plasma frequency is 1.98 eV in the ab plane and 3.95 along c, with a root mean square of 2.79. On their own k-mesh, these sums have 0.77 states per eV and atom at the Fermi level.", "The resistivity times λ is 29.9 × 10⁻¹⁶ Ω m² in the ab plane and 8.76 along c, with a harmonic mean of 16.6.", "The remaining notes are on the crystal's structure and ground state.", "The crystal lies 24 meV per atom above another structure of this formula, one built by analogy with a form of NbRuSi, in space group Ima2."]}, "run_times": {"this_property": ["r²SCAN single point with band energies, 2 runs (9 atoms, 360 k-points): 36 s (bands at 56 k-points) and 52 s (bands at 126 k-points) on 4 vCPUs (Intel Xeon).", "r²SCAN single point with band energies (9 atoms, 360 k-points, bands at 320 k-points): 33 s on 16 vCPUs (Intel Xeon).", "BoltzTraP2, band interpolation and Boltzmann transport, 2 runs (9 atoms, 6 bands): 3 s (56 irreducible k-points) and 3 s (126 irreducible k-points) on 4 vCPUs (AMD EPYC).", "Together these used 15 vCPU-minutes."]}}